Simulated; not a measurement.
{"formula": "Rb2PtCl6", "space_group": "Fm-3m", "property": "point defect", "of": {"defect": "Ba on Rb's site"}, "method": {"name": "HSE06 supercell at one k-point, with the atoms held where r²SCAN+rVV10 left them after a search in PBEsol, and corrected for its size", "program": "VASP 6.6.1, with our DFT code for the band gap and the permittivities, and pydefect 0.10.1 for the correction"}, "notes": ["Charges from +1 to −1 were calculated, in a supercell of 54 atoms whose images lie 12.0 Å apart. There, at one mean-value k-point, away from Γ, VASP relaxed ten defect structures with PBEsol, and then, with r²SCAN+rVV10, the best at each charge that the defect held. A relaxation stops, often at its first step in the second functional, once it is predicted to gain under 4 meV more in the first or 8 meV in the second, and that gain is counted. One that runs out of steps may have up to 50 meV left. The size correction (after Kumagai and Oba) uses a static permittivity of 5.4.", "Only the nearest neighbours are listed, so longer bonds may be left out.", "In such a compound of Pt, HSE06's gap may be too wide as well as too narrow, and the levels' depths err with it.", "The remaining notes are on the crystal's structure and ground state.", "In our tests on compounds of Rh, Ir, Pd, Pt or Au with oxygen or a halogen, the gap in r²SCAN+rVV10 was typically 30 to 50% narrower than HSE06's, which may itself be too wide.", "With spin–orbit coupling a gap in r²SCAN+rVV10 is usually too narrow, so it needn't be nearer the real one than the gap without."], "caution": "Some of these results are doubtful; see the notes after them.", "structure": {"cell": {"a": 9.824}, "sites": [["Rb", "8c", 0.25, 0.25, 0.25], ["Pt", "4a", 0, 0, 0], ["Cl", "24e", 0.2374, 0, 0]], "relaxed_in": "r²SCAN+rVV10", "starting_structure": "a measured one from the Crystallography Open Database"}, "values": {"host_band_gap_eV": 3.15, "stable_charges": [1, 0], "further_charges_may_be_stable": true, "transition_levels": [{"charges": "+1/0", "above_valence_band_eV": null, "below_conduction_band_eV": null}]}, "ground_state": {"method": "r²SCAN+rVV10", "program": "our DFT code", "energy_above_hull_meV_per_atom": 0, "magnetic_order": "none"}, "notes_on_the_results": {"notes": ["VASP then ran HSE06 on two of the defect's structures and on the perfect cell, with the atoms held. Those are the states that were stable in r²SCAN or might become so, and the hybrid hasn't tested any other charge. The valence-band top is the perfect cell's highest level, moved by r²SCAN's step from its k-point to the true top, and the gap of 3.2 eV is HSE06's by our DFT code. These values leave out spin–orbit coupling, which narrows the ground state's gap by 0.14 eV.", "As the Fermi level rises through the gap, the defect's charge goes from +1 to 0. (+1/0) isn't settled: at a charge of 0, the study in r²SCAN, with self-interaction taken out, traps its electron, and the hybrid binds it less than that study does, and by under 0.6 eV if at all, on a structure from that study. It isn't known whether the defect can turn negative.", "Counting from the valence-band top, the study from r²SCAN+rVV10's energies, in the same gap, has (+1/0) at 2.12 eV. That study's energy at a charge of 0 isn't plain r²SCAN's, whose self-interaction tends to spread a carrier. The trapped electron's energy is taken from its orbital, as calculated in the same structure without that carrier.", "At a charge of +1, it has 12 Cl at 3.38 Å, where Rb had 12 Cl at 3.48 Å.", "With self-interaction taken out, the study in r²SCAN traps an electron 1.04 eV from the conduction-band bottom, at a charge of 0. Methods can differ by half an eV or more on such a carrier, even on one structure.", "At a charge of −1 the extra electrons spread widely from each of the search's usual starting structures that settled in PBEsol, whose conduction band lies too low. So four distorted starting structures were relaxed again at a k-point where that band lies 0.11 eV higher. None gave a settled structure with those electrons localised in the gap. A DX centre isn't ruled out.", "These further numbers aren't settled. A state at a charge of 0 isn't counted, since a carrier is bound less than in r²SCAN with its self-interaction taken out. If it is counted, then by HSE06's own states, at +1 and 0, (+1/0) lies 0.40 eV below the conduction-band bottom.", "No starting structure put a second electron into the first one's distortion, so a state with two may lie lower than any here, which would deepen its level or add one."], "on_the_method": {"known_error": "Twenty donors' levels were 0.13 eV from measured ones on average, but the eight deeper than 0.1 eV were 0.3 off and the worst 1.2."}}, "run_times": {"this_property": ["Our DFT code, r²SCAN single point, 2 runs (9 atoms): 5 s (4×4×4 k-mesh) and 9 s (6×6×6 k-mesh) on 4 vCPUs (AMD EPYC).", "Our DFT code, r²SCAN single point with band energies, 2 runs (9 atoms, 4×4×4 k-mesh): 6 s (bands at 3 k-points) and 9 s (bands at 20 k-points) on 4 vCPUs (AMD EPYC).", "Our DFT code, HSE06 single point (9 atoms, 4×4×4 k-mesh): 18 s on 16 vCPUs (AMD EPYC).", "Our DFT code, r²SCAN single point with band energies (9 atoms, 5×5×5 k-mesh, bands at 4 k-points): 9 s on 4 vCPUs (AMD EPYC).", "Our DFT code, r²SCAN DFPT Γ-point phonons, permittivity and Born charges with their ground state (9 atoms, 4×4×4 k-mesh, further k-points of its own for the field's response): 18 s on 16 vCPUs (AMD EPYC).", "pydefect, finite-size charge corrections, 14 runs: 2 to 3 s each on 4 vCPUs, summing to 30 s.", "Its runs, timed or not, include those on the perfect crystal, and the semilocal search for the defect's structures."]}}